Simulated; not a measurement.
{"formula": "Ba2In2Sb3", "space_group": "C2/m", "property": "Mössbauer parameters", "of": {"nucleus": "121Sb"}, "method": {"name": "r²SCAN+rVV10", "program": "dft", "known_error": "In our tests its isomer shifts missed 16 measured ones by 0.5 mm/s on average, and its quadrupole couplings missed 83 measured ones of various elements, three of them Sb's, by 10% in the median."}, "notes": ["The parameters are for atoms at rest. Velocities are for the γ ray of 37.13 keV. The coupling is eQVzz, for the ground level's tabulated quadrupole moment Q of −543 mb (Stone, IAEA, INDC(NDS)-0833, 2021). A site's number counts its element's sites in the structure's order.", "The isomer shift is against InSb, from the density at the nucleus by a straight line that is fitted to the measured shifts of 16 sites. In our tests that line put InSb itself at +0.47 mm/s, and not at zero. How well it ranks similar crystals hasn't been tested.", "Spin–orbit coupling is left out, which can move the gradients at and beside In and Sb. In our tests it moved some heavy elements' by next to nothing, and Bi's in Bi₂Se₃ by over half.", "Where the asymmetry is near 1, the signs and Vzz's axis say little."], "structure": {"cell": {"a": 17.499, "b": 4.794, "c": 14.598, "beta": 125.67}, "sites": [["Ba", "4i", 0.1003, 0, 0.4619], ["Ba", "4i", 0.2387, 0, 0.8405], ["In", "4i", 0.0981, 0, 0.1664], ["In", "4i", 0.4499, 0, 0.191], ["Sb", "4i", 0.1057, 0, 0.9553], ["Sb", "4i", 0.3463, 0, 0.6881], ["Sb", "4i", 0.4143, 0, 0.3562]], "relaxed_in": "r²SCAN+rVV10", "starting_structure": "a calculated one from the Alexandria database"}, "values": {"sites": {"Sb1": {"isomer_shift_mm_per_s": -0.2, "quadrupole_coupling_mm_per_s": 6.28, "Vzz_1e21_V_per_m2": -14.3, "asymmetry": 0.51, "Vzz_axis": "towards a neighbouring In"}, "Sb2": {"isomer_shift_mm_per_s": 0.1, "quadrupole_coupling_mm_per_s": -3.96, "Vzz_1e21_V_per_m2": 9.02, "asymmetry": 0.95, "Vzz_axis": "along b"}, "Sb3": {"isomer_shift_mm_per_s": -0.03, "quadrupole_coupling_mm_per_s": -14.25, "Vzz_1e21_V_per_m2": 32.5, "asymmetry": 0.29, "Vzz_axis": "at 17° to its shortest bond (to In)"}}, "mean_isomer_shift_mm_per_s": -0.04}, "ground_state": {"method": "r²SCAN+rVV10", "program": "dft", "energy_above_hull_meV_per_atom": 36, "magnetic_order": "none"}, "notes_on_the_results": {"notes": ["By Löwdin's projections, Sb1's valence shell holds 1.53 s and 3.56 p electrons, of which the p orbital along the axis of Vzz holds 1.27 electrons, and the two across it 1.14 each on average; Sb2's valence shell holds 1.54 s and 3.67 p electrons, of which the p orbital along the axis of Vzz holds 1.15 electrons, and the two across it 1.26 each on average; Sb3's valence shell holds 1.56 s and 3.73 p electrons, of which the p orbital along the axis of Vzz holds 1.02 electrons, and the two across it 1.35 each on average. These counts move charge from anions to cations, so they compare only between sites with like neighbours, and to about 0.03 electron. In our tests such counts followed large changes of a gradient, but not always those of about 10%. In a few test crystals an s electron was worth about −19 mm/s of shift, and a p electron +1."]}, "run_times": {"this_property": ["r²SCAN+rVV10 single point with electric field gradients, 2 runs (14 atoms): 26 s (225 k-points) and 37 s (432 k-points) on 16 vCPUs (AMD EPYC).", "r²SCAN+rVV10 single point (14 atoms, 225 k-points): 37 s on 16 vCPUs (AMD EPYC).", "Together these used 27 vCPU-minutes."]}}